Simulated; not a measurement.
{"step": "SiF* → F* + Si*", "face": "PtSi(011)", "about": "Part of a network of reactions for the thermal atomic layer deposition of PtSi on itself. The slab was cut from the crystal at rev-vdW-DF2's lattice (a = 5.657, b = 3.626, c = 5.967 Å), and is 8.2 Å thick, with its lowest 50% of atoms held and Si outermost. In rev-vdW-DF2 it had the lowest surface energy of 37 endings of 9 low-index faces that aren't polar, each in its smallest cell, at chemical potentials midway between those of the film's equilibria with its two neighbouring solids. In rev-vdW-DF2's tests of this slab with Cl, CO and an adatom, a finer k-mesh than the energies' moved an energy of adsorption by up to 0.02 eV (1.4%), and more held layers by 0.11 eV (9.7%), where the percentages are of those energies' mean size.", "method": "Plane-wave PAW DFT in our DFT code. rev-vdW-DF2 made the structures and vibrations, from starts that learned potentials proposed, and r²SCAN+rVV10, optB88-vdW and RPBE are single points on those structures. optB88-vdW is close kin to rev-vdW-DF2, so their agreement shows little, and RPBE has no dispersion, so it binds large fragments too weakly. A star marks what is adsorbed. Each fragment is alone in its cell on a clean face, where a film that grows is crowded and rough. Energies are electronic, with no zero-point energy unless they say so. The slab is Pt48Si48, with its lowest 48 atoms held, in a cell of 1.58 nm² by 25 Å, with a dipole correction. Its k-mesh is 2×2 shifted for structures and 2×2 shifted for energies, which are extrapolated from a Gaussian smearing of 0.2 eV. Each energy had a search for lower electronic states. rev-vdW-DF2's also tested for a magnet, and the other methods have spin only where it found one. Wavenumbers are with the slab held still, so by the reduced mass the stretch of a bond to one of its atoms is too low, by up to about half where that atom is much the lighter. Reactants and products are each at their lowest found, and apart, from runs that aren't among those timed here. Atoms count as bonded within 1.22 times the sum of their covalent radii plus 0.1 Å, and hollows of different stacking aren't told apart.", "search": "The learned potential PET-MAD began 18 scans and 40 guesses with the bonds half made, and refined the lowest, which it also tried at 24 other places. Another learned potential climbed from 32 copies of the lowest tops. DFT tried 3 of the lowest paths, and a lower one may exist. Moves between sites and conformers are taken to be faster than the step. One calculator jumped between all these structures, which is the likely cause of any warning on its trajectory's energy.", "known_errors": ["Against 15 barriers of small molecules on Ru, Rh, Ir and NiAl, derived from measurements (three are those of functionals that match molecular beams, one of them RPBE), the mean absolute error was 0.41 eV (46% of the mean size) in rev-vdW-DF2, 0.50 (55%) in r²SCAN+rVV10, 0.35 (39%) in optB88-vdW and 0.16 (18%) in RPBE. On average rev-vdW-DF2 put the 7 from the gas 0.56 eV (77%) too low, the 5 splittings on the surface 0.29 eV (31%) too low and the 3 recombinations 0.28 eV (22%) too high. In rev-vdW-DF2, 29 differences between them of over 0.2 eV (0.87 on average) were 58% off, and 86% had the right sign. So rev-vdW-DF2 missed our pass mark (0.2 eV and 25%, with differences under 50% off and 85% right in sign). RPBE met it. Trends between faces are barely tested. No measured case had a halogen, a precursor or a large ligand, or was on Mo or a silicide.", "A random 162 steps were searched again on PET-MAD alone, about three times as hard and from another seed. In rev-vdW-DF2 its top was over 0.1 eV lower (about 14% of a typical barrier) in 24, and that much higher in 11. Only 10 of the lower ones were converged saddles that lead to the products, and those were at most 0.5 eV lower.", "As a test of the program alone, VASP made r²SCAN+rVV10 single points on the same structures for 1099 steps of smaller fragments without spin. Its barriers differed from our DFT code's by a mean 0.004 eV (0.6% of their mean size), and by at most 0.03."], "outcome": "The top is a saddle that was converged on DFT's forces, with a negative curvature along its mode. DFT relaxations from its two sides gave the structures before and after it. Those could stop at 0.05 eV/Å, so either may be a shelf and no true minimum.", "top_above_the_reactants_eV": {"rev-vdW-DF2": 0.78, "r²SCAN+rVV10": 0.91, "optB88-vdW": 0.76, "RPBE": 0.87, "range": "0.15 eV, 18% of their mean size (0.15 eV without RPBE)"}, "reaction_energy_eV": {"rev-vdW-DF2": -0.28, "r²SCAN+rVV10": -0.5, "optB88-vdW": -0.24, "RPBE": -0.38, "range": "0.26 eV, 74% of their mean size (0.26 eV without RPBE)", "signs": "agree"}, "rates": {"about": "By transition-state theory, at kT/h over the highest in free energy of the top and the two sides, with no tunnelling, diffusion or count of equivalent paths. Where two fragments meet, a constant is per site, and is to be multiplied by both coverages. The adsorbate's atoms vibrate harmonically on a rigid slab, with imaginary modes and those under 50 cm⁻¹ raised to that, which understates the entropy of what is loosely bound.", "°C": [200, 300, 400], "forward": {"rev-vdW-DF2_zero_point_change_to_the_top_eV": -0.04, "rev-vdW-DF2_prefactor_over_the_top_at_300_°C_per_s": "4.2e+12", "log10_rate_constant_per_s": {"rev-vdW-DF2": [4.6, 6.0, 7.0], "r²SCAN+rVV10": [3.3, 4.9, 6.1], "optB88-vdW": [4.8, 6.2, 7.2], "RPBE": [3.7, 5.3, 6.4], "range": [1.5, 1.3, 1.1], "range_without_RPBE": [1.5, 1.3, 1.1]}}, "backward": {"rev-vdW-DF2_zero_point_change_to_the_top_eV": -0.02, "rev-vdW-DF2_prefactor_over_the_top_at_300_°C_per_s": "3.8e+12", "log10_rate_constant_per_s": {"rev-vdW-DF2": [1.5, 3.4, 4.8], "r²SCAN+rVV10": [-2.2, 0.4, 2.2], "optB88-vdW": [2.1, 3.9, 5.2], "RPBE": [-0.6, 1.8, 3.4], "range": [4.3, 3.5, 3.0], "range_without_RPBE": [4.3, 3.5, 3.0]}}}, "in_rev-vdW-DF2": {"apart": {"SiF*": "Si to 2 Pt and 1 Si", "F*": "F to 1 Si", "Si*": "Si to 1 Pt and 2 Si"}, "along_the_path": {"before": {"eV_against_the_top_on_the_structures_mesh": -0.79, "parting_F1–Si2_Å": 1.61, "bonded": "Si to 2 Pt and 1 Si"}, "top": {"eV_against_the_top_on_the_structures_mesh": 0.0, "parting_F1–Si2_Å": 1.8, "bonded": "F to 1 Si; Si to 1 Pt and 1 Si"}, "after": {"eV_against_the_top_on_the_structures_mesh": -1.0, "parting_F1–Si2_Å": 3.85, "bonded": "F to 1 Si; Si to 2 Pt and 1 Si"}}, "at_the_top": {"bonds_to_the_slab_Å": {"F1–Si(s)": [2.1], "Si2–Si(s)": [2.44], "Si2–Pt(s)": [2.51]}, "own_bonds_Å": {"F1–Si2": 1.8}, "bader_charge_e": 0.05, "bader_charges_e": {"F1": -0.88, "Si2": 0.93}, "work_function_eV": {"clean": 5.07, "with_it": 5.05}, "d_band_centre_of_the_bonded_atoms_when_clean_eV": -3.28, "largest_move_of_a_slab_atom_Å": 0.11, "wavenumbers_cm-1": "150i 114 163 207 287 440", "structure_Å": "F1 0.00 0.00 1.72; Si2 0.45 -1.69 1.26; Si(s) -0.35 1.03 -0.08; Pt(s) 0.50 -1.07 -1.16; Si(s) -1.58 -2.28 0.05"}}, "run_times": ["a search for a fragment's poses with the learned potential PET-MAD (98 atoms): 120 s on 16 vCPUs (AMD EPYC).", "a search for a step's saddles with the learned potential PET-MAD (98 atoms): 1,068 s on 16 vCPUs (Intel Xeon).", "rev-vdW-DF2 search for a saddle and its ends in our DFT code, with the learned potential PET-MAD choosing the steps (98 atoms): 2,320 s on 16 vCPUs (Intel Xeon).", "rev-vdW-DF2 relaxation of a slab in our DFT code (96 atoms): 43 s on 16 vCPUs (AMD EPYC).", "rev-vdW-DF2 single point on a slab in our DFT code, with a search for lower electronic states, 3 runs (96 to 98 atoms): 25 to 749 s each on 16 vCPUs (AMD EPYC, Intel Xeon).", "r²SCAN+rVV10 single point on a slab in our DFT code, with a search for lower electronic states, 2 runs (96 to 98 atoms): 137 s each on 16 vCPUs (AMD EPYC).", "optB88-vdW single point on a slab in our DFT code, with a search for lower electronic states, 2 runs (96 to 98 atoms): 42 to 43 s each on 16 vCPUs (AMD EPYC).", "RPBE single point on a slab in our DFT code, with a search for lower electronic states, 2 runs (96 to 98 atoms): 25 to 253 s each on 16 vCPUs (AMD EPYC, Intel Xeon).", "searches for saddles and their ends with a learned potential, and not DFT (98 atoms): 6 s on one shared H100.", "rev-vdW-DF2 force constants of an adsorbate by finite differences in our DFT code (98 atoms): 273 s on 16 vCPUs (AMD EPYC)."]}